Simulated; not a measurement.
{"material": "amorphous Al₀.₉Ta₀.₁O₁.₆ on InAs", "family": "amorphous insulators on silicon, germanium and other cubic channels", "design": {"channel": "InAs", "host": "Al", "guest": "Ta", "share": 0.1, "nitrogen": 0}, "what": "one cell of amorphous Al₀.₉Ta₀.₁O₁.₆", "formula": "Al41Ta5O74", "method": "Quenched from the melt with the learned potential PET-MAD, which also gave the vibrations, and relaxed with its cell in r²SCAN (our DFT code). The gap with vibrations is from one snapshot, so its difference from the gap at rest is noisy. A gap is at Γ. It passes over one filled level for every 20 anions, and up to as many empty ones that are spread over fewer than ten atoms. Our DFT code is version 0.2.0, and VASP is version 6.6.1, in our patched build r10. PET-MAD gives forces in two ways, as the gradient of its energy and by a quicker direct prediction, which needn't agree with it. This cell was quenched with the gradient, and the glasses in the method's own check against measurements with the direct forces. The optical permittivity is from r²SCAN in VASP.", "check_against_measurements": {"summary": "This method failed its check, against internal photoemission from one group on 12 channels and photoemission from seven groups on silicon. Between channels, a change in the insulator's conduction edge over the channel's valence edge was 0.68 eV off (root mean square), where 0.5 was allowed and predicting no change gives 0.70. A change of insulator was 0.69 eV off for electrons, against 0.64, and 0.87 for holes, against 0.92. Without silica, both were about twice as far off as predicting no change. Against internal photoemission, the conduction edges of insulators other than silica lay 0.5 eV too low on silicon, on average, and 0.5 eV too high on germanium. Barriers for holes were 0.7 eV too high on average, and Al₂O₃'s and HfO₂'s on silicon 0.9 to 2.3 eV too high. Nine of the alloy channels weren't compared, SiGe among them. The channel's gap, which the barrier for electrons subtracts, is unchecked, as are the density, the permittivity and the bonds.", "properties": {}}, "caveats": ["By our own rule, a cell is partly crystallised if its cations' strongest Bragg peak is over half a perfect crystal's. Glassy ones have 0.15 to 0.4 of it, and some lie between.", "The hybrid's gaps of these glasses can miss those of real films by about 2 eV either way. Silica's is 9.9 eV against a measured 8.9 (Afanas'ev and Stesmans, 2000)."], "quench_ps": 14.1, "partly_crystallised": false, "density_g_cm3": 3.568, "optical_permittivity_zz": 2.748, "gap_ev": {"r2scan": 4.536, "hse06": 5.64, "dielectric_dependent_pbe0": 7.52, "dielectric_dependent_pbe0_with_vibrations": 7.176}, "cations": {"Al": {"anions_around": 4.415, "median_bond_angstrom": 1.792}, "Ta": {"anions_around": 5.6, "median_bond_angstrom": 1.946}}, "largest_force_left_ev_angstrom": 0.032, "structure_from_learned_potential": {"lattice_angstrom": [[11.374, 0.0, 0.0], [0.0, 11.374, 0.0], [0.0, 0.0, 11.374]], "sites_fractional": [["O", 0.4571, 0.8605, 0.0561], ["O", 0.3287, 0.1063, 0.4659], ["O", 0.1129, 0.4483, 0.3326], ["O", 0.9889, 0.7088, 0.6232], ["O", 0.3985, 0.8386, 0.5348], ["Al", 0.8589, 0.9345, 0.3027], ["Al", 0.0345, 0.3266, 0.5641], ["O", 0.7563, 0.3783, 0.6224], ["O", 0.9546, 0.2573, 0.262], ["O", 0.2222, 0.712, 0.7538], ["O", 0.421, 0.0886, 0.9197], ["O", 0.5527, 0.92, 0.3058], ["Al", 0.6572, 0.7999, 0.2866], ["O", 0.1524, 0.3489, 0.1134], ["Al", 0.8444, 0.3711, 0.7437], ["O", 0.3844, 0.0055, 0.6778], ["Al", 0.6842, 0.3313, 0.9963], ["O", 0.1077, 0.2076, 0.4738], ["O", 0.5352, 0.8819, 0.8094], ["Al", 0.6975, 0.7501, 0.5093], ["Al", 0.9108, 0.6567, 0.2338], ["Ta", 0.0093, 0.4128, 0.2106], ["Al", 0.5951, 0.3045, 0.2766], ["Al", 0.4686, 0.7058, 0.0106], ["Al", 0.804, 0.207, 0.2381], ["O", 0.2053, 0.7363, 0.2194], ["O", 0.7359, 0.0651, 0.2901], ["O", 0.977, 0.2894, 0.7108], ["Al", 0.4396, 0.5525, 0.2462], ["O", 0.7962, 0.6369, 0.5545], ["Ta", 0.1301, 0.9149, 0.9037], ["O", 0.9615, 0.0218, 0.3655], ["O", 0.2942, 0.284, 0.341], ["Al", 0.7662, 0.1375, 0.8406], ["O", 0.5266, 0.1746, 0.3391], ["Al", 0.2835, 0.3532, 0.2011], ["Ta", 0.1818, 0.6175, 0.3229], ["O", 0.366, 0.6376, 0.3561], ["O", 0.5452, 0.0693, 0.1176], ["O", 0.0626, 0.5899, 0.1665], ["Al", 0.7001, 0.0415, 0.1124], ["Al", 0.9885, 0.1637, 0.394], ["Al", 0.2641, 0.349, 0.7499], ["Al", 0.6781, 0.6211, 0.0862], ["O", 0.686, 0.2659, 0.1407], ["Al", 0.0548, 0.1993, 0.8109], ["O", 0.5312, 0.3836, 0.715], ["O", 0.7926, 0.7642, 0.7847], ["O", 0.3658, 0.2329, 0.7654], ["O", 0.8571, 0.0982, 0.1293], ["Al", 0.2808, 0.6181, 0.8658], ["O", 0.7358, 0.6769, 0.2222], ["Al", 0.6839, 0.0694, 0.6325], ["Al", 0.4435, 0.9354, 0.9219], ["Al", 0.9338, 0.0545, 0.0077], ["O", 0.2124, 0.3341, 0.6062], ["O", 0.9963, 0.6571, 0.3708], ["O", 0.9112, 0.2545, 0.4905], ["O", 0.085, 0.0282, 0.0124], ["O", 0.4517, 0.5958, 0.5818], ["Al", 0.5023, 0.8953, 0.647], ["Al", 0.7996, 0.6239, 0.7123], ["O", 0.3161, 0.6774, 0.0094], ["Al", 0.3115, 0.973, 0.5425], ["O", 0.2933, 0.9232, 0.8747], ["O", 0.1508, 0.3197, 0.8586], ["O", 0.4492, 0.6568, 0.8463], ["O", 0.5428, 0.2858, 0.9473], ["O", 0.5159, 0.429, 0.2801], ["O", 0.649, 0.5956, 0.7569], ["Al", 0.2519, 0.2422, 0.4841], ["O", 0.7172, 0.4824, 0.0171], ["O", 0.7032, 0.1509, 0.5073], ["O", 0.9638, 0.4217, 0.0223], ["Al", 0.8395, 0.8149, 0.0718], ["Al", 0.4435, 0.7039, 0.4698], ["O", 0.1623, 0.0919, 0.7906], ["O", 0.586, 0.7129, 0.407], ["Al", 0.4613, 0.9543, 0.1846], ["O", 0.3277, 0.4857, 0.7853], ["O", 0.8514, 0.6623, 0.0365], ["O", 0.7097, 0.0742, 0.9629], ["O", 0.6158, 0.7826, 0.6385], ["O", 0.5858, 0.985, 0.5474], ["Al", 0.3164, 0.0833, 0.7948], ["Al", 0.7657, 0.2919, 0.4982], ["O", 0.7328, 0.3076, 0.3468], ["Al", 0.6306, 0.7519, 0.8094], ["Al", 0.4692, 0.1788, 0.0384], ["Al", 0.5194, 0.253, 0.7933], ["Al", 0.9489, 0.6062, 0.5095], ["O", 0.1066, 0.784, 0.9923], ["O", 0.3389, 0.0237, 0.2336], ["O", 0.386, 0.2521, 0.143], ["Al", 0.374, 0.1498, 0.3083], ["Al", 0.1137, 0.4124, 0.9763], ["O", 0.1915, 0.6721, 0.4905], ["O", 0.8691, 0.517, 0.8062], ["Al", 0.1712, 0.6678, 0.0734], ["O", 0.9219, 0.8192, 0.2052], ["O", 0.6288, 0.1549, 0.7481], ["O", 0.7659, 0.8462, 0.3989], ["O", 0.5218, 0.6228, 0.1335], ["O", 0.7181, 0.8872, 0.1453], ["Al", 0.8622, 0.5248, 0.9651], ["Ta", 0.4915, 0.5388, 0.7251], ["O", 0.1726, 0.9145, 0.5686], ["O", 0.8841, 0.9108, 0.957], ["O", 0.876, 0.4978, 0.2395], ["Al", 0.6168, 0.0553, 0.3993], ["O", 0.2943, 0.508, 0.2058], ["O", 0.6275, 0.718, 0.9675], ["Al", 0.8748, 0.894, 0.7975], ["Ta", 0.1426, 0.7619, 0.6201], ["O", 0.0282, 0.8847, 0.7726], ["O", 0.9962, 0.4726, 0.5551], ["O", 0.7711, 0.2999, 0.8672], ["O", 0.9291, 0.138, 0.8786], ["O", 0.1577, 0.5541, 0.9469], ["O", 0.7964, 0.0137, 0.729]]}, "structure_after_r2scan": {"lattice_angstrom": [[11.837, 0.098, 0.244], [0.098, 11.324, -0.113], [0.244, -0.113, 11.099]], "sites_fractional": [["O", 0.459, 0.8589, 0.0528], ["O", 0.322, 0.1031, 0.4674], ["O", 0.118, 0.4446, 0.3333], ["O", 0.9908, 0.7216, 0.6074], ["O", 0.4101, 0.8388, 0.5277], ["Al", 0.866, 0.9164, 0.3027], ["Al", 0.0298, 0.3275, 0.5687], ["O", 0.7701, 0.4096, 0.6399], ["O", 0.9464, 0.2667, 0.2792], ["O", 0.2175, 0.7136, 0.7538], ["O", 0.4261, 0.0912, 0.9198], ["O", 0.5588, 0.9309, 0.3028], ["Al", 0.6604, 0.8154, 0.2869], ["O", 0.1534, 0.3434, 0.1145], ["Al", 0.8509, 0.3656, 0.7608], ["O", 0.3842, 0.0029, 0.6791], ["Al", 0.6793, 0.337, 0.0001], ["O", 0.0937, 0.2063, 0.4678], ["O", 0.5276, 0.875, 0.8042], ["Al", 0.7039, 0.7385, 0.502], ["Al", 0.9566, 0.6522, 0.2149], ["Ta", 0.0147, 0.4079, 0.2181], ["Al", 0.5963, 0.318, 0.2934], ["Al", 0.4602, 0.7033, 0.994], ["Al", 0.8, 0.2306, 0.2456], ["O", 0.2049, 0.7353, 0.2188], ["O", 0.7168, 0.1066, 0.2966], ["O", 0.9791, 0.291, 0.72], ["Al", 0.4347, 0.5495, 0.2386], ["O", 0.8034, 0.6287, 0.5418], ["Ta", 0.1232, 0.9179, 0.904], ["O", 0.9411, 0.0221, 0.3692], ["O", 0.2854, 0.282, 0.3461], ["Al", 0.7677, 0.1278, 0.8422], ["O", 0.5172, 0.194, 0.3543], ["Al", 0.2742, 0.3489, 0.2053], ["Ta", 0.191, 0.6166, 0.324], ["O", 0.3724, 0.6507, 0.3451], ["O", 0.5552, 0.073, 0.1143], ["O", 0.085, 0.578, 0.1599], ["Al", 0.707, 0.063, 0.1335], ["Al", 0.9726, 0.162, 0.4026], ["Al", 0.2593, 0.3423, 0.7486], ["Al", 0.6499, 0.6195, 0.0681], ["O", 0.6813, 0.2821, 0.1492], ["Al", 0.0524, 0.1935, 0.8153], ["O", 0.532, 0.3698, 0.7092], ["O", 0.7888, 0.744, 0.7697], ["O", 0.363, 0.2312, 0.7695], ["O", 0.8565, 0.1291, 0.1323], ["Al", 0.2818, 0.614, 0.8541], ["O", 0.7086, 0.717, 0.1677], ["Al", 0.6855, 0.0661, 0.6375], ["Al", 0.4348, 0.9346, 0.9192], ["Al", 0.9036, 0.0473, 0.0041], ["O", 0.1979, 0.3224, 0.6101], ["O", 0.0198, 0.6573, 0.366], ["O", 0.9004, 0.2538, 0.5102], ["O", 0.055, 0.023, 0.0124], ["O", 0.4617, 0.5859, 0.5631], ["Al", 0.5044, 0.8964, 0.6414], ["Al", 0.7846, 0.5802, 0.6972], ["O", 0.3139, 0.6821, 0.9995], ["Al", 0.3167, 0.968, 0.5425], ["O", 0.2873, 0.9352, 0.8873], ["O", 0.148, 0.3133, 0.86], ["O", 0.4403, 0.6454, 0.8327], ["O", 0.5445, 0.288, 0.9526], ["O", 0.5183, 0.4416, 0.2887], ["O", 0.6373, 0.5878, 0.7403], ["Al", 0.2341, 0.2301, 0.4842], ["O", 0.7223, 0.4871, 0.0199], ["O", 0.6917, 0.1735, 0.5277], ["O", 0.9694, 0.4162, 0.0271], ["Al", 0.833, 0.7997, 0.0857], ["Al", 0.4556, 0.7025, 0.4589], ["O", 0.1621, 0.0883, 0.7926], ["O", 0.5964, 0.7117, 0.3958], ["Al", 0.4715, 0.9577, 0.1814], ["O", 0.3256, 0.4789, 0.7677], ["O", 0.8911, 0.6548, 0.05], ["O", 0.7372, 0.0625, 0.9756], ["O", 0.6172, 0.7829, 0.6276], ["O", 0.588, 0.9939, 0.5475], ["Al", 0.3121, 0.0821, 0.8008], ["Al", 0.7632, 0.309, 0.5142], ["O", 0.7285, 0.3332, 0.3631], ["Al", 0.6341, 0.7488, 0.7905], ["Al", 0.4722, 0.1793, 0.0431], ["Al", 0.5136, 0.244, 0.7977], ["Al", 0.9557, 0.6093, 0.5037], ["O", 0.1112, 0.7864, 0.9937], ["O", 0.3518, 0.0292, 0.2311], ["O", 0.3843, 0.2531, 0.1482], ["Al", 0.3774, 0.1576, 0.3089], ["Al", 0.1154, 0.4129, 0.9786], ["O", 0.1986, 0.669, 0.4941], ["O", 0.8652, 0.5124, 0.8171], ["Al", 0.1774, 0.6697, 0.067], ["O", 0.9313, 0.8049, 0.2086], ["O", 0.6296, 0.1451, 0.7649], ["O", 0.7683, 0.8391, 0.399], ["O", 0.5048, 0.6053, 0.1093], ["O", 0.7602, 0.9201, 0.1789], ["Al", 0.8695, 0.5224, 0.9773], ["Ta", 0.4882, 0.5272, 0.7106], ["O", 0.1818, 0.9137, 0.5675], ["O", 0.8746, 0.889, 0.9582], ["O", 0.8933, 0.5113, 0.2481], ["Al", 0.6114, 0.0817, 0.4102], ["O", 0.297, 0.5016, 0.21], ["O", 0.6145, 0.7097, 0.947], ["Al", 0.8724, 0.8708, 0.7942], ["Ta", 0.1386, 0.7665, 0.6229], ["O", 0.0266, 0.8777, 0.7725], ["O", 0.9958, 0.4746, 0.5544], ["O", 0.7696, 0.2912, 0.8737], ["O", 0.9251, 0.127, 0.8674], ["O", 0.1673, 0.5491, 0.9418], ["O", 0.7925, 0.9993, 0.7272]]}, "run_times": ["r²SCAN and HSE06 on the channel's crystal in our DFT code (8 atoms): 52 s on 16 vCPUs (AMD EPYC).", "melt and quench of the insulator on the channel with PET-MAD, 10 runs (282 atoms): 761 to 1,756 s each on 16 vCPUs (AMD EPYC, Intel Xeon).", "r²SCAN relaxation of the stack in our DFT code, 10 runs (282 atoms): 248 to 1,060 s each on 16 vCPUs (AMD EPYC, Intel Xeon).", "melt, quench and vibrations of the glass with PET-MAD, on its energy's gradient, 6 runs (120 atoms): 2,343 to 4,882 s each on 4 vCPUs (AMD EPYC, Intel Xeon).", "r²SCAN relaxation of the glass in our DFT code, 6 runs (120 atoms): 90 to 386 s each on 16 vCPUs (AMD EPYC, Intel Xeon).", "levels of the glass in our DFT code, once with HSE06 and twice with dielectric-dependent PBE0, 6 runs (120 atoms): 142 to 368 s each on 16 vCPUs (AMD EPYC)."]}